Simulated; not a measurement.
{"conductor": "NiSi2 (fluorite)", "boundary": "Σ17 (410)[001] symmetric tilt boundary", "disorientation_deg": 28.1, "series": ["The resistance of grain boundaries in NiSi2 (fluorite): symmetric tilt about [001]", "The resistance of the Σ17 (410)[001] symmetric tilt boundary in cubic conductors"], "method": "Landauer transmission at zero bias between two semi-infinite perfect crystals, from plane-wave PAW DFT in our DFT code, in r²SCAN, PBEsol and LAK (the meta-GGA of Lebeda, Aschebrock and Kümmel), all on one structure. The junction's potential comes from a slab of 224 atoms, with about 15 Å or more of each crystal, k-points that span 57 Å or more, Fermi–Dirac occupations at 300 K and no search for lower electronic states. Each crystal's potential comes from a bulk run of its own. The plane waves fade out smoothly around 480 eV in r²SCAN, 360 eV in PBEsol and 570 eV in LAK. The conductance per area, G, is averaged over the electrons' energies at 300 K, with the atoms at rest, and is summed over 1,060 inequivalent k-points in r²SCAN, which the program refined. With G₁ and G₂ the perfect crystals' ballistic conductances, the specific resistance is 1/G − (1/G₁ + 1/G₂)/2, a formula that takes the arriving electrons' directions to be randomised. 1 fΩ m² is 10⁻¹⁵ Ω m². In r²SCAN, PBEsol and LAK we left out the program's second self-consistent run, at 300 K and on refined k-points.", "structure_found_by": "The clean boundary is flat, ordered and at 0 K. 2,336 trials on interatomic potentials, ranked by the learned potential PET-MAD, proposed its forms, at the crystal's own composition. r²SCAN relaxed the best in a periodic bicrystal, whose boundaries are about 13 Å apart, and this is the lowest that ended soundly, or the simplest that ties with it. It was then set between two perfect crystals at r²SCAN's lattice, which were held at the offset of that bicrystal's grains, and r²SCAN relaxed the 19 Å between them again, in a slab with about 7 Å or more of each.", "tests": "On 15 ordered grain boundaries in 11 conductors, 25 Å of each crystal in the slab changed the resistance by at most 0.5%. Relaxing a region about 10 Å thicker around each of those boundaries changed its resistance by at most 2%. As a second code, SIESTA with TBtrans repeated 200 of our smaller ordered boundaries in PBEsol, on the same structures and by the same formula. Of those, 95 had a guest, and 183 were drawn at random. It gave no result on 2 more. Our DFT code's whole resistance differed from SIESTA's by a median 1.3%, and by at most 20%.", "lab_check": "We found no usable measurement of the resistance of a boundary or fault in such a compound. On elemental metals' clean boundaries this method missed its lab check, as in earlier studies, since real polycrystals resisted up to several times as much.", "doubts": ["Some of these results are doubtful; see the notes after them."], "results": {"r²SCAN": {"specific_resistance_fOhm_m2": 3.56, "conductance_per_fOhm_m2": 0.1825, "perfect_crystal's_ballistic_conductance_per_fOhm_m2": 0.52, "percent_of_channels_reflected": 64.9, "program's_estimate_of_the_k_sum's_error_in_the_conductance_percent": 0.8}, "PBEsol": {"specific_resistance_fOhm_m2": 3.02, "conductance_per_fOhm_m2": 0.208, "perfect_crystal's_ballistic_conductance_per_fOhm_m2": 0.558, "percent_of_channels_reflected": 62.7, "program's_estimate_of_the_k_sum's_error_in_the_conductance_percent": 0.7}, "LAK": {"specific_resistance_fOhm_m2": 3.82, "conductance_per_fOhm_m2": 0.1723, "perfect_crystal's_ballistic_conductance_per_fOhm_m2": 0.503, "percent_of_channels_reflected": 65.7, "program's_estimate_of_the_k_sum's_error_in_the_conductance_percent": 0.8}}, "range_across_methods_as_percent_of_their_mean": 23.1, "resistivity_that_one_such_boundary_across_a_line_every_10_nm_would_add_uOhm_cm": {"r²SCAN": 35.6, "PBEsol": 30.2, "LAK": 38.2}, "copper_calculated_likewise": {"boundary": "Σ5 (210)[001] symmetric tilt boundary", "specific_resistance_fOhm_m2": {"r²SCAN": 0.142, "PBEsol": 0.14, "LAK": 0.146}, "this_boundary's_over_that": {"r²SCAN": 25, "PBEsol": 22, "LAK": 26}}, "the_boundary": {"about": "In r²SCAN, for the clean boundary in the periodic bicrystal. A bond joins unlike atoms within 2.92 Å. An atom is disturbed if its neighbours lie, as a root mean square, over a tenth of the shortest bond from their places in either grain.", "lattice_constants_A": [5.386, 5.386, 5.386], "energy_J_m2": 1.1, "excess_volume_A3_per_A2": 0.41, "repeat's_area_A2": 59.8, "the_boundary's_plane_is": "a mirror", "disturbed_atoms_per_nm2": 46.8, "net_bonds_missing_per_nm2": 8.4, "shortest_distances_A": {"bicrystal": {"Ni–Ni": 2.51, "Ni–Si": 2.23, "Si–Si": 2.27}, "bulk": {"Ni–Ni": 3.81, "Ni–Si": 2.33, "Si–Si": 2.69}}}, "its_electrons": {"method": "r²SCAN", "percent_reflected_at_0.15_eV_below_the_Fermi_level_at_it_and_0.15_eV_above": [64, 65, 67], "least_and_most_Bader_charge_e": {"between_the_crystals": {"Si": [0.15, 0.59], "Ni": [-1.03, -0.38]}, "in_the_lower_crystal": {"Ni": -0.99, "Si": 0.49}}}, "structure": {"repeat_in_the_plane_A": [[5.3861, 0.0, 0.0], [-2.693, 11.1037, 0.0]], "lower_crystal": {"fills_the_heights_below_A": 3.308, "vectors_A": [[-5.3861, 0.0, 0.0], [-2.693, -11.1037, 0.0], [-2.693, -2.6126, 0.6532]], "atoms_A": [["Ni", 0.0, 0.0, 6.41], ["Si", 1.347, -0.98, 8.043], ["Si", 4.04, -2.939, 11.309]]}, "atoms_between_A": [["Si", -1.349, 6.205, 3.448], ["Si", 1.35, 6.205, 3.448], ["Ni", -0.004, 10.438, 3.805], ["Si", 1.354, 3.57, 4.113], ["Si", 4.033, 3.57, 4.113], ["Ni", 2.695, 7.836, 4.442], ["Si", 4.049, 0.953, 4.772], ["Si", 1.332, 0.955, 4.779], ["Ni", 0.001, 5.211, 5.057], ["Si", -1.341, 9.456, 5.438], ["Si", 1.338, 9.455, 5.435], ["Ni", 2.695, 2.554, 5.754], ["Si", 1.337, 6.843, 6.051], ["Si", -1.33, 6.845, 6.051], ["Ni", -0.01, -0.03, 6.403], ["Si", 1.354, 4.215, 6.671], ["Si", 4.041, 4.212, 6.675], ["Ni", 0.005, 8.462, 7.054], ["Si", 4.017, 1.565, 7.425], ["Si", 1.36, 1.567, 7.424], ["Ni", 2.699, 5.856, 7.635], ["Si", -1.373, 10.077, 8.045], ["Si", 1.361, 10.084, 8.082], ["Ni", 0.007, 3.233, 8.257], ["Si", 1.389, 7.504, 8.674], ["Si", -1.372, 7.502, 8.681], ["Ni", 2.669, 0.531, 9.054], ["Si", 4.076, 4.856, 9.227], ["Si", 1.348, 4.838, 9.236], ["Ni", 2.702, 9.131, 9.713], ["Si", 4.053, 2.208, 9.973], ["Si", 1.31, 2.251, 10.011], ["Ni", 0.02, 6.559, 10.244], ["Si", -1.333, 10.724, 10.796], ["Ni", 2.748, 3.854, 10.781], ["Si", 1.276, 10.72, 10.891], ["Si", -1.305, 8.2, 11.389], ["Si", 1.3, 8.215, 11.396], ["Ni", -0.058, 1.292, 11.563], ["Si", 4.004, 5.495, 11.684], ["Si", 1.408, 5.452, 11.684], ["Si", 3.594, 2.475, 12.82], ["Si", 1.798, 0.911, 12.82], ["Ni", -0.023, 9.65, 12.82], ["Ni", 2.684, 7.115, 12.82], ["Si", 4.004, 5.495, 13.957], ["Si", 1.408, 5.452, 13.957], ["Ni", -0.058, 1.292, 14.078], ["Si", 1.3, 8.215, 14.245], ["Si", -1.305, 8.2, 14.252], ["Si", 1.276, 10.72, 14.75], ["Ni", 2.748, 3.854, 14.86], ["Si", -1.333, 10.724, 14.845], ["Ni", 0.02, 6.559, 15.397], ["Si", 1.31, 2.251, 15.63], ["Si", 4.053, 2.208, 15.668], ["Ni", 2.702, 9.131, 15.928], ["Si", 1.348, 4.838, 16.405], ["Si", 4.076, 4.856, 16.414], ["Ni", 2.669, 0.531, 16.587], ["Si", -1.372, 7.502, 16.959], ["Si", 1.389, 7.504, 16.966], ["Ni", 0.007, 3.233, 17.384], ["Si", 1.361, 10.084, 17.559], ["Si", -1.373, 10.077, 17.596], ["Ni", 2.699, 5.856, 18.006], ["Si", 1.36, 1.567, 18.217], ["Si", 4.017, 1.565, 18.216], ["Ni", 0.005, 8.462, 18.586], ["Si", 4.041, 4.212, 18.965], ["Si", 1.354, 4.215, 18.97], ["Ni", -0.01, -0.03, 19.238], ["Si", -1.33, 6.845, 19.59], ["Si", 1.337, 6.843, 19.59], ["Ni", 2.695, 2.554, 19.887], ["Si", 1.338, 9.455, 20.206], ["Si", -1.341, 9.456, 20.203], ["Ni", 0.001, 5.211, 20.584], ["Si", 1.331, 0.955, 20.862], ["Si", 4.049, 0.953, 20.869], ["Ni", 2.695, 7.836, 21.199], ["Si", 4.033, 3.57, 21.528], ["Si", 1.354, 3.57, 21.528], ["Ni", -0.004, 10.438, 21.836], ["Si", 1.35, 6.205, 22.193], ["Si", -1.349, 6.205, 22.193]], "upper_crystal": {"fills_the_heights_above_A": 22.333, "vectors_A": [[5.3861, 0.0, 0.0], [2.693, 11.1037, 0.0], [2.693, 2.6126, 0.6532]], "atoms_A": [["Ni", 0.0, 0.0, 19.231], ["Si", -1.347, 0.98, 20.864], ["Si", -4.04, 2.939, 24.129]]}}, "notes_on_the_results": {"doubts": ["Few or none of the search's random starts led straight to this form, so a lower one may well exist.", "In the transmission's longer slab r²SCAN leaves a force of 0.10 eV/Å on a relaxed atom."]}, "run_times": ["r²SCAN relaxation between two leads, in our DFT code (148 atoms): 187 s on 32 vCPUs (AMD EPYC).", "r²SCAN transmission in our DFT code (224 atoms): 9,353 s on 32 vCPUs (AMD EPYC 9755).", "PBEsol transmission in our DFT code (224 atoms): 7,423 s on 32 vCPUs (Intel Xeon).", "LAK transmission in our DFT code, in which at least one calculation stopped for want of memory: 397 s on 32 vCPUs (AMD EPYC).", "LAK transmission in our DFT code (224 atoms): 413 s on one H100."]}